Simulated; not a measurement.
{"formula": "FrTl5Br6", "space_group": "C2/m", "property": "band gap", "method": {"name": "HSE06, without phonons or spin–orbit coupling, but for the values that name the coupling", "program": "dft", "known_error": "In our tests on ten halides of Tl or Pb, HSE06 without spin–orbit coupling missed the measured gap by 0.3 eV on average, either way."}, "notes": ["The change that spin–orbit coupling makes to the gap is from HSE06 made self-consistent with it.", "In our tests on five halides of Tl or Pb, HSE06's gap with the coupling was 0.4 to 1.0 eV narrower than the measured one.", "Coordinates of k are in the reciprocal axes of the conventional cell.", "The remaining notes are on the crystal's structure and ground state.", "Nearly all the compounds of Fr from which the hull is built are copies of like elements' compounds, so a missing competing phase is likelier than usual."], "structure": {"cell": {"a": 8.307, "b": 14.021, "c": 8.245, "beta": 108.78}, "sites": [["Fr", "2a", 0, 0, 0], ["Tl", "2d", 0, 0.5, 0.5], ["Tl", "4g", 0, 0.3294, 0], ["Tl", "4h", 0, 0.1581, 0.5], ["Br", "4i", 0.2806, 0, 0.7582], ["Br", "8j", 0.2313, 0.3222, 0.7317]], "relaxed_in": "r²SCAN+rVV10", "starting_structure": "a guess, made by putting other elements into another crystal's structure, with its cell estimated from like compounds, by learned potentials and a fit to DFT's volumes"}, "values": {"band_gap_eV": 3.34, "gap_type": "indirect", "valence_top_at": "Γ", "conduction_bottom_at": "zone-boundary point k = (0, 1, 0)", "least_direct_gap_eV": 3.39, "least_direct_gap_at": "zone-boundary point k = (0, 1, 0)", "band_gap_with_spin_orbit_eV": 3.07, "least_direct_gap_with_spin_orbit_eV": 3.12}, "ground_state": {"method": "r²SCAN+rVV10", "program": "dft", "energy_above_hull_meV_per_atom": 45, "band_gap_eV": 2.89, "band_gap_with_spin_orbit_eV": 2.61, "magnetic_order": "none"}, "run_times": {"this_property": ["HSE06 single point with band energies (12 atoms, 3×3×3 k-mesh, bands at 7 k-points): 13 s on 32 vCPUs (AMD EPYC).", "HSE06 single point (12 atoms, 8 k-points): 7 s on 16 vCPUs (AMD EPYC).", "HSE06+SOC single point (12 atoms, 8 k-points): 1.7 min on 32 vCPUs (AMD EPYC).", "Together these used 62 vCPU-minutes."]}}